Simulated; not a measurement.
{"formula": "La5B2N6", "space_group": "C2/m", "property": "orbital make-up of the electronic states", "method": {"name": "r²SCAN, with Löwdin's projections of the states", "program": "our DFT code", "known_error": "In our tests on 61 crystals, our DFT code and VASP agreed within 0.05 eV on a centre and 1 point on a share nine times in ten, but another choice of orbitals often changes a share by 10 to 60% of itself, and typically moves a centre by 0.1 eV, or by 0.3 for an early metal's d and 0.7 for a metal's p."}, "notes": ["Our DFT code projects the states on free atoms' orbitals, made orthogonal by Löwdin's method, and our own script averages over energy, so counts and shares are approximate.", "A shell's centre is the mean energy of the middle 80% of its filled states, over all its element's atoms, and its marks are the means around their 10% and 90% points. Its count includes its share of the bonds, so a formally empty shell has one too.", "What a shell has below the lowest energy that is counted, as in the 2s bands of N, O and F, is left out, so its count can be short.", "Energies are from the Fermi level, and states are counted down to −12 eV. A shell may have gaps between its marks, so its centre is a mean and needn't be a level. Weight in a distant band can pull a mark far out, and the centre too.", "Densities of states are of both spins, and are converged to about 5%, except beside narrow peaks and in dips. Those at the Fermi level are averaged over about 0.1 eV, so beside a steep edge they take in its tail.", "The rest of the states lies in shells that aren't named, such as most elements' outer s, or in no orbital, as between the atoms. Most metals' empty p shells aren't projected on, so their neighbours' counts and shares take in part of that weight.", "The d shell of La is wide enough to take in part of the neighbours' states, so its weight in the filled states and at the Fermi level can be too high.", "The f shell of La is empty in the free atom, so its count is mixed in from other states, and its weight in the filled states and at the Fermi level depends much on the projection."], "values": {"filled_shells": {"La 5d": {"electrons_per_atom": 1.4, "centre_eV": -2.89, "lower_mark_eV": -5.3, "upper_mark_eV": -1.3}, "La 4f": {"electrons_per_atom": 0.2, "centre_eV": -2.28, "lower_mark_eV": -4.6, "upper_mark_eV": -0.9}, "B 2p": {"electrons_per_atom": 1.6, "centre_eV": -4.43, "lower_mark_eV": -7.1, "upper_mark_eV": -1.1}, "N 2p": {"electrons_per_atom": 4.0, "centre_eV": -3.01, "lower_mark_eV": -5.4, "upper_mark_eV": -1.5}}, "states_at_the_fermi_level_per_eV_per_atom": 0.093, "mean_states_per_eV_per_atom_in_ranges_from_the_fermi_level": {"−1.5 to 0 eV": 0.17, "−0.3 to 0 eV": 0.095, "0 to 0.3 eV": 0.11, "0 to 1.5 eV": 0.23}, "shares_at_the_fermi_level_percent": {"La 5d": 55, "N 2p": 19, "B 2p": 12, "La 4f": 10, "the rest": 5}, "states_at_the_fermi_level_per_eV_per_atom_of_its_element": {"La 5d": 0.13, "La 4f": 0.023, "B 2p": 0.076, "N 2p": 0.038}}, "structure": {"cell": {"a": 12.56, "b": 3.699, "c": 9.051, "beta": 105.55}, "sites": [["La", "2a", 0, 0, 0], ["La", "4i", 0.3083, 0, 0.1816], ["La", "4i", 0.3751, 0, 0.6256], ["B", "4i", 0.0546, 0, 0.5889], ["N", "4i", 0.0257, 0, 0.7364], ["N", "4i", 0.1707, 0, 0.5825], ["N", "4i", 0.3438, 0, 0.922]], "relaxed_in": "r²SCAN", "starting_structure": "a measured one from the Crystallography Open Database"}, "ground_state": {"method": "r²SCAN", "program": "our DFT code", "energy_above_hull_meV_per_atom": 0, "magnetic_order": "none"}, "notes_on_the_results": {"notes": ["Within 1.5 eV of the Fermi level the density of states, per eV and atom and averaged over about 0.1 eV, is highest (0.79) at the lower end of that range. Within 1.5 eV of the Fermi level it is lowest (0.078) at +0.45 eV."]}, "run_times": {"this_property": ["Our DFT code, r²SCAN single point with density of states (13 atoms, 400 k-points, 2,888-point k-mesh for the density of states): 91 s on 16 vCPUs (AMD EPYC)."]}}